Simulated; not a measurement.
{"reaction": "SiF3(SMe) → SiF3 + SMe", "what": "Loss of SMe from trifluoro(methanethiolato)silane as a radical, in the gas", "ligands": {"SMe": "methanethiolato"}, "about": "Each species is calculated as one uncharged molecule in vacuum, in its lowest form found, whatever its form in a real solid, liquid or vapour. Molecules are chosen to fill series, and some have never been made.", "series": ["Loss of X from SiF3X as a radical, in the gas", "Loss of SMe from Si(SMe)Z3 as a radical, in the gas"], "method": {"program": "The DFT code, in Gaussian basis sets, with all electrons and scalar relativity (X2C).", "structures": "Shapes, conformers and spins were searched with the learned potential OrbMol-v2. The lowest few of each spin were then relaxed in PBE0-D3(BJ), which also gave the harmonic vibrations. That used x2c-TZVPPall on C and H, and the energies' basis on other atoms.", "energies": "Single points on those structures, each with a search for lower electronic states, in x2c-TZVPPall (quadruple zeta from K on) with added diffuse functions, and with no counterpoise correction. Open shells are unrestricted, and so is a singlet where that lowers it. Each species has the spin that is lowest in ωB97M-V, which is the main method. ωB97M(2) is a double hybrid.", "CCSD(T)": "On restricted Hartree–Fock orbitals, in x2c-TZVPPall, plus MP2's change on going to x2c-QZVPPall with added diffuse functions. Hf to Hg instead have cc-pwCVTZ-PP and cc-pwCVQZ-PP, with core potentials. The valence is correlated, with any shells just under it, and the rest is frozen. It isn't extrapolated to a complete basis.", "thermal_terms": "An ideal gas at 1 bar, of rigid rotors with PBE0-D3(BJ)'s unscaled harmonic vibrations. The entropy of modes under about 100 cm⁻¹ is damped by Grimme's formula. Only one conformer counts, so entropies and free energies of floppy molecules are rough. All the methods share these terms, and the spin–orbit shift.", "charges_and_bond_orders": "Intrinsic charges and spin populations come from the DFT code's own form of intrinsic atomic orbitals, and bond orders are Wiberg–Mayer indices in similar orbitals.", "spin_orbit_coupling": "Only degenerate radicals' first-order lowering is counted, from their PBE0 orbitals, or for a free atom from the DFT code's built-in PBE atom."}, "check_against_measurements": "This reaction counts as unchecked, as the check had too few cases like it. On 36 measured main-group bond enthalpies (nearly all to H, halogens or alkyls, and none of them to Ga or In), ωB97M-V is off by a mean of 10 kJ/mol (3.1%), and passes the marks that were set beforehand.", "check_of_the_search": "Of 139 random reactions that were searched again, with 2.5 times the effort and other random starts, 0 of 263 species and 2 of 32 saddles came out over 4 kJ/mol lower. The largest fall in a barrier was 41 kJ/mol (13%). The reaction enthalpies moved by a mean of 0.1 kJ/mol (0.04%). That leaves out 1 whose repeat hadn't ended.", "products_less_reactants": {"enthalpy_at_298_K_kJ_per_mol": {"ωB97M-V": 394.1, "PBE0-D3(BJ)": 376.2, "r²SCAN-D4": 370.3, "ωB97M(2)": 389.4, "CCSD(T)": 387.6}, "agreement": "The 5 values agree on its sign. They span 24 kJ/mol, or 6% of ωB97M-V's.", "its_parts_kJ_per_mol": {"ωB97M-V electronic energy": 407.6, "spin–orbit shift": -2.2, "PBE0-D3(BJ) zero-point energy": -13.4, "heating to 298 K": 2.1}, "PBE0-D3(BJ)_entropy_at_298_K_J_per_mol_K": 163, "ωB97M-V_Gibbs_energy_at_1_bar_kJ_per_mol": {"298 K": 345, "500 K": 311, "700 K": 277}, "D3(BJ)_dispersion's_part_of_PBE0's_value_kJ_per_mol": 8.5}, "the_broken_bond_in_PBE0-D3(BJ)": {"ligand": "SMe", "distances_Å": {"Si–S": 2.08}, "bond_order": 1.01, "relaxed_force_constant_N_per_m": 295, "ligand's_intrinsic_charge_e": -0.17, "ligand's_Bader_charge_e": -0.65, "electronic_energy_to_part_the_unrelaxed_fragments_kJ_per_mol": 391, "their_relaxation_afterwards_kJ_per_mol": {"the rest": -1, "the ligand": -2}}, "ceilings_on_the_rate": {"method": "A rough ceiling, as no path was searched: the equilibrium constant, times the rate at which the two products would rejoin if every collision of hard spheres 5 Å across did so, and at most kT/h. A barrier to rejoining, a change of spin or the need to line up makes the real rate lower, perhaps by powers of ten. It's the forward rate alone, in the high-pressure limit, so a small molecule at a reactor's pressure can be far slower, and a surface far faster. The rates aren't checked against measurements, and an error of 10 kJ/mol changes one 8-fold at 300 °C. The methods share their entropies, whose error can be tenfold too, and isn't in the spread.", "200 °C": {"log10_of_the_rate_per_s": {"ωB97M-V": -25.0, "PBE0-D3(BJ)": -23.0, "r²SCAN-D4": -22.4, "ωB97M(2)": -24.5, "CCSD(T)": -24.3}, "spread_across_methods_in_powers_of_ten": 2.6, "in_ωB97M-V": {"set_by": "the products' parting", "ΔH_kJ_per_mol": 393, "log10_of_the_prefactor_of_exp(−ΔH/RT)_per_s": 18.4}}, "300 °C": {"log10_of_the_rate_per_s": {"ωB97M-V": -17.4, "PBE0-D3(BJ)": -15.8, "r²SCAN-D4": -15.2, "ωB97M(2)": -17.0, "CCSD(T)": -16.8}, "spread_across_methods_in_powers_of_ten": 2.2, "in_ωB97M-V": {"set_by": "the products' parting", "ΔH_kJ_per_mol": 392, "log10_of_the_prefactor_of_exp(−ΔH/RT)_per_s": 18.3}}, "400 °C": {"log10_of_the_rate_per_s": {"ωB97M-V": -12.1, "PBE0-D3(BJ)": -10.7, "r²SCAN-D4": -10.2, "ωB97M(2)": -11.7, "CCSD(T)": -11.6}, "spread_across_methods_in_powers_of_ten": 1.8, "in_ωB97M-V": {"set_by": "the products' parting", "ΔH_kJ_per_mol": 391, "log10_of_the_prefactor_of_exp(−ΔH/RT)_per_s": 18.3}}}, "species": [{"species": "SiF3(SMe)", "name": "trifluoro(methanethiolato)silane", "formula": "CH3F3SSi", "spin": "singlet", "starts_relaxed": {"by the learned potential": 16, "by DFT, until clearly higher": 1}, "in_PBE0-D3(BJ)": {"bonds_to_the_centre": [{"ligand": "F", "count": 3, "distances_Å": {"Si–F": 1.572}, "bond_order": 0.68, "relaxed_force_constant_N_per_m": 589, "ligand's_intrinsic_charge_e": -0.55}, {"ligand": "SMe", "count": 1, "distances_Å": {"Si–S": 2.08}, "bond_order": 1.01, "relaxed_force_constant_N_per_m": 295, "ligand's_intrinsic_charge_e": -0.17}], "angles_degrees": {"F–Si–F": [105, 108], "F–Si–S": [109, 113]}, "centre's_charge_e": {"intrinsic": 1.81, "Bader": 3.19}, "dipole_moment_D": 2.55, "highest_filled_level_eV": -7.85, "orbital_gap_eV": 7.22, "zero_point_energy_kJ_per_mol": 128.8, "entropy_at_298_K_J_per_mol_K": 364, "strongest_harmonic_infrared_bands_[cm⁻¹,km/mol]": [[356, 29], [564, 79], [861, 249], [958, 138], [984, 178]], "atoms_Å": "Si 0.000 0.000 0.000; F -0.353 -1.138 -1.026; F -0.037 -0.612 1.453; F 1.500 0.431 -0.231; C -0.674 2.681 1.042; S -1.338 1.573 -0.248; H 0.353 2.962 0.822; H -1.301 3.570 1.019; H -0.745 2.220 2.024"}}, {"species": "SiF3", "name": "silicon trifluoride", "formula": "F3Si", "spin": "doublet", "⟨S²⟩_in_ωB97M-V": 0.751, "starts_relaxed": {"by the learned potential": 16, "by DFT, until clearly higher": 3}, "in_PBE0-D3(BJ)": {"bonds_to_the_centre": [{"ligand": "F", "count": 3, "distances_Å": {"Si–F": 1.581}, "bond_order": 0.73, "relaxed_force_constant_N_per_m": 555, "ligand's_intrinsic_charge_e": -0.54}], "angles_degrees": {"F–Si–F": [108]}, "centre's_charge_e": {"intrinsic": 1.63, "Bader": 2.55}, "centre's_intrinsic_spin_population": 0.83, "dipole_moment_D": 1.11, "highest_filled_level_eV": -7.92, "orbital_gap_eV": 4.48, "zero_point_energy_kJ_per_mol": 22.1, "entropy_at_298_K_J_per_mol_K": 283, "strongest_harmonic_infrared_bands_[cm⁻¹,km/mol]": [[282, 20], [399, 58], [826, 75], [954, 371]], "atoms_Å": "Si 0.000 0.000 0.000; F -1.015 0.765 0.940; F -0.079 0.652 -1.438; F 1.459 0.234 0.562"}}, {"species": "SMe", "name": "methanethiyl radical", "formula": "CH3S", "smiles": "C[S]", "spin": "doublet", "⟨S²⟩_in_ωB97M-V": 0.753}], "run_times": ["search over shapes, conformers and spins, with the learned potential OrbMol-v2, 3 runs (4 to 9 atoms): 11 to 37 s each on 4 vCPUs (AMD EPYC, Intel Xeon).", "PBE0-D3(BJ) relaxations and vibrations, in the DFT code, 3 runs (4 to 9 atoms): 32 to 62 s each on 4 vCPUs (AMD EPYC).", "single points in four functionals, with PBE0's charges and bond orders, in the DFT code, 3 runs (4 to 9 atoms): 13 to 47 s each on 4 vCPUs (AMD EPYC).", "CCSD(T) in a triple-zeta basis, and MP2 in a quadruple-zeta one, in the DFT code (9 atoms): 53 s on 8 vCPUs (AMD EPYC).", "CCSD(T) in a triple-zeta basis, and MP2 in a quadruple-zeta one, in the DFT code, 2 runs (4 to 5 atoms): 15 to 16 s each on 4 vCPUs (AMD EPYC).", "PBE0-D3(BJ) single points of the two unrelaxed fragments, in the DFT code (5 atoms): 8 s on 4 vCPUs (AMD EPYC)."]}